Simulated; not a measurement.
{"formula": "Er2MgS4", "space_group": "Fd-3m", "property": "refractive index and optical absorption", "method": {"name": "r²SCAN by independent particles, moved to HSE06's gap, without excitons, local fields, phonons or spin–orbit coupling", "program": "our DFT code", "known_error": "We have no test with 4f electrons held in the core, and in our tests on 54 other crystals with direct gaps over 1.2 eV, it missed the refractive index measured below the gap by 3% on average."}, "notes": ["The 4f electrons of Er are held in the core, so every transition from or to them is missing, and the real crystal can absorb light below these onsets.", "The onsets share the error of HSE06's gap. In our tests on six semiconductors with 4f electrons in the core, HSE06's gap was narrower than the measured one, mostly an edge of absorption, by 0.35 eV on average and by up to 0.6.", "The remaining notes are on the crystal's structure and ground state.", "Er is calculated as trivalent, with its 4f electrons held in the core, so their moment and levels are left out. Its PAW file is pslibrary's, regenerated with an added f projector that was set by agreement with VASP.", "The gap in r²SCAN is usually too narrow, but the 4f levels that are left out, above all Pr's and Tb's, can really lie inside a wide gap, and make the real one narrower still."], "caution": "The crystal's structure or ground state is in some doubt; see the notes after the results.", "values": {"refractive_index_at_long_wavelengths": 2.24, "electronic_permittivity": 5.04, "refractive_index_at_589_nm": 2.35, "abbe_number": 15, "onset_of_direct_absorption_at_1_per_μm_eV": 3.57, "onset_above_band_gap_eV": 0.77, "onset_of_direct_absorption_at_10_per_μm_eV": 3.94, "direct_absorption_at_589_nm_per_μm": 0, "efficiency_of_an_ideal_solar_cell_0.5_μm_thick_by_direct_absorption_percent": 1.2}, "structure": {"origin_choice": 2, "cell": {"a": 11.045}, "sites": [["Er", "16c", 0, 0, 0], ["Mg", "8b", 0.375, 0.375, 0.375], ["S", "32e", 0.2449, 0.2449, 0.2449]], "relaxed_in": "r²SCAN", "starting_structure": "a calculated one from the Materials Project"}, "ground_state": {"method": "r²SCAN", "program": "our DFT code", "energy_above_hull_meV_per_atom": 0, "magnetic_order_without_4f_moments": "none"}, "notes_on_the_results": {"notes": ["Every transition is moved up by 0.49 eV, which makes the least direct gap 2.80 eV, as in HSE06. That is also its band gap.", "The transition across r²SCAN's least direct gap, at Γ, is weak: its Kane energy 2|p|²/m is 0.03 eV, as a mean over polarisations. That is summed over the 3 transitions within about 0.03 eV of the lowest. The first transition at that point whose mean Kane energy is 1 eV or more lies 1.08 eV higher.", "Direct absorption that is under 1 per μm, but can still matter in a thick piece, begins at the least direct gap of 2.80 eV.", "Up to 10 eV, the mean ε₂, smoothed by 0.1 eV, has peaks of 6.6 at 4.7 eV and 9.1 at 7.8 eV.", "Sunlight (AM1.5G) offers 3.1 mA/cm² above the band gap of 2.80 eV, of which a film 500 nm thick on a mirror, with no reflection at its front, absorbs 0.6. With only the radiative loss of a perfect absorber with that gap, a film's efficiency would be 1.2%.", "The remaining notes are on the crystal's structure and ground state.", "Only estimates put some other structures of this formula higher, so one may still be lower. They rest partly on stored DFT results in our DFT code's r²SCAN+rVV10, shifted by a fit to the scale of our DFT code's r²SCAN, and partly on a structure that a learned potential relaxed, and DFT didn't."]}, "run_times": {"this_property": ["Our DFT code, HSE06 single point with band energies (14 atoms, 3×3×3 k-mesh, bands at 2 k-points): 68 s on 16 vCPUs (Intel Xeon).", "Our DFT code, r²SCAN single point with independent-particle optics (14 atoms, 4×4×4 k-mesh, 139 bands, k·p interpolation between the k-points): 95 s on 4 vCPUs (Intel Xeon).", "Our DFT code, r²SCAN single point with independent-particle optics (14 atoms, 4×4×4 k-mesh, 1 k-point for the optics, 45 empty bands): 24 s on 4 vCPUs (Intel Xeon).", "Together these used 26 vCPU-minutes."]}}